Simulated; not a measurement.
{"formula": "MnSnF6", "space_group": "P312", "property": "magnetic ground state among collinear orders", "method": {"name": "r²SCAN+U (U = 1.7 eV on Mn)", "program": "dft", "known_error": "On oxides and halides with a U in our tests, it told rightly whether a magnet has a net moment or is an antiferromagnet in 158 of 184, missed measured ordered moments by 0.3 μB on average, and gave an order to 10 of 11 that really have none. Its competing phases and elements may have used any of our builds. Put on one zero, their energies agreed within 0.13 meV per atom in nine of ten, but about one magnetic run in fifty ended in another state."}, "notes": ["The moments are spins alone, and a site's is that within a sphere whose radius is about 0.4 of its atom's shortest bond.", "The values with spin–orbit coupling rest on a further run, with no atom moved and the spins started along c. All the others leave it out.", "In our tests on five chlorides and bromides, the gap in r²SCAN with a U was up to 1.5 eV too narrow. We have tested no fluoride, whose gap may be several eV too narrow."], "caution": "Some of these results are doubtful; see the notes after them.", "values": {"magnetic_order": "antiferromagnetic", "kind_of_order_is_decided_in_this_method": true, "net_moment_μB_per_formula_unit": 0.0, "site_moments_μB": {"Mn": [4.28, -4.28]}, "with_spin_orbit": {"sizes_of_spin_moments_μB": {"Mn": 4.28}}, "without_it_on_the_same_k_points": {"sizes_of_spin_moments_μB": {"Mn": 4.28}}, "list_of_orders": [{"order": "the ground state's order (spins opposed in half of the Mn–Mn pairs at 4.89 Å and 2/3 at 5.08 Å)", "energy_meV_per_magnetic_atom": -1.8}, {"order": "spins opposed in all of the Mn–Mn pairs at 4.89 Å and none at 5.08 Å", "energy_meV_per_magnetic_atom": -1.8}, {"order": "spins opposed in all of the Mn–Mn pairs at 4.89 Å and 2/3 at 5.08 Å", "energy_meV_per_magnetic_atom": -1.7}, {"order": "spins opposed in none of the Mn–Mn pairs at 4.89 Å and 2/3 at 5.08 Å", "energy_meV_per_magnetic_atom": -1.3}, {"order": "parallel spins", "energy_meV_per_magnetic_atom": 0}]}, "structure": {"cell": {"a": 5.081, "c": 4.893}, "sites": [["Mn", "1a", 0, 0, 0], ["Sn", "1d", "1/3", "2/3", 0.5], ["F", "6l", 0.0271, 0.3455, 0.2614]], "relaxed_in": "r²SCAN+U (U = 1.7 eV on Mn)", "starting_structure": "a calculated one from the Alexandria database"}, "ground_state": {"method": "r²SCAN+U", "program": "dft", "energy_above_hull_meV_per_atom": 8}, "notes_on_the_results": {"notes": ["By their coarse meshes of k-points, the list's energies can be several meV off.", "The crystal lies 8 meV per atom above another structure of this formula, one from the Materials Project in space group R-3.", "Spins are opposed in half of the Mn–Mn pairs at 4.89 Å and in 2/3 at 5.08 Å.", "This is the lowest state found from six collinear starts. The list's distances and energies, per Mn, are from rougher runs with fewer k-points, on the structure relaxed from parallel spins. With the full k-points, and relaxed only where that promised a gain, this state lies 1.8 meV per Mn below parallel spins. Relaxing this order promised next to no gain, so its structure is the one to which the parallel start relaxed."]}}